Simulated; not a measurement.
{"formula": "Hf10VSb5", "space_group": "I422", "property": "Bader charges", "method": {"name": "r²SCAN, with Bader's analysis of the density", "program": "our DFT code", "known_error": "In our tests on over 100 crystals, our DFT code's and VASP's mean charges of an element differed by 0.01 e in the median, and by about 0.3 e at most, in perchlorates, where our DFT code's match a calculation with all the electrons."}, "notes": ["Sites are numbered by element in the order of the structure's list, and are given only where an element's atoms differ by 0.05 e or more.", "A Bader charge is not an oxidation state: in a salt it's usually smaller, and in an alloy it also counts how the atoms share the space.", "Our own script averages the atoms' charges, and gives any maximum of the density on a bond between two like atoms of a non-metal or metalloid to those atoms.", "Electrons between the atoms, as in an electride, count as an atom's unless the density has a maximum there.", "The values leave out spin–orbit coupling.", "The remaining notes are on the crystal's structure and ground state.", "r²SCAN can give a metal moments that are too large, or that the real one lacks, and can choose the wrong order."], "values": {"mean_charges_e": {"Hf": 0.92, "V": -0.63, "Sb": -1.71}, "charges_of_unlike_sites_e": {"Hf1": 0.81, "Hf2": 0.94, "Sb1": -1.88, "Sb2": -1.67}, "mean_basin_volumes_Å3": {"Hf": 17.7, "V": 17.7, "Sb": 28.7}}, "structure": {"cell": {"a": 11.017, "c": 5.568}, "sites": [["Hf", "4c", 0, 0.5, 0], ["Hf", "16k", 0.0763, 0.2166, 0.2377], ["V", "2a", 0, 0, 0], ["Sb", "2b", 0, 0, 0.5], ["Sb", "8j", 0.1634, 0.6634, 0.25]], "relaxed_in": "r²SCAN", "starting_structure": "a calculated one from the Materials Project"}, "ground_state": {"method": "r²SCAN", "program": "our DFT code", "energy_above_hull_meV_per_atom": 0, "magnetic_order": "antiferromagnetic"}, "run_times": {"this_property": ["Our DFT code, r²SCAN single point with Bader charges (32 atoms, 144 k-points, spin-polarised): 39 min on 16 vCPUs (Intel Xeon)."]}}